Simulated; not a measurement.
{"formula": "Cs2Mg(SeO4)2·6H2O", "space_group": "P2_1/c", "property": "refractive index and optical absorption", "method": {"name": "r²SCAN by independent particles, moved to HSE06's gap, without excitons, local fields, phonons or spin–orbit coupling", "program": "dft", "known_error": "In our tests on 54 crystals with direct gaps over 1.2 eV, it missed the refractive index measured below the gap by 3% on average, while Abbe numbers were about a quarter too high, and absorption near the edge was often only half the measured."}, "notes": ["The onsets share the error of HSE06's gap. In our tests on 19 crystals other than halides to which it gave over 6 eV, HSE06 missed the measured gap, mostly an edge of absorption, by 0.65 eV on average, and was usually too narrow.", "The remaining notes are on the crystal's structure and ground state.", "The gap in r²SCAN is typically 20 to 30% too narrow, by our tests."], "structure": {"cell": {"a": 6.476, "b": 12.998, "c": 9.48, "beta": 106.08}, "sites": [["Cs", "4e", 0.3479, 0.1486, 0.6334], ["Mg", "2a", 0, 0, 0], ["H", "4e", 0.011, 0.6799, 0.6489], ["H", "4e", 0.0741, 0.5939, 0.768], ["H", "4e", 0.0909, 0.1276, 0.2327], ["H", "4e", 0.3134, 0.0943, 0.2055], ["H", "4e", 0.3138, 0.6352, 0.5219], ["H", "4e", 0.3331, 0.5582, 0.4017], ["Se", "4e", 0.2595, 0.6447, 0.1012], ["O", "4e", 0.0067, 0.1062, 0.8347], ["O", "4e", 0.0403, 0.6859, 0.1411], ["O", "4e", 0.16, 0.1061, 0.1579], ["O", "4e", 0.1972, 0.5726, 0.9531], ["O", "4e", 0.2852, 0.5632, 0.4909], ["O", "4e", 0.4047, 0.7439, 0.0779], ["O", "4e", 0.4068, 0.5751, 0.2385]], "relaxed_in": "r²SCAN", "starting_structure": "a calculated one from the Materials Project"}, "values": {"refractive_index_at_long_wavelengths": 1.55, "electronic_permittivity": 2.39, "refractive_index_at_589_nm": 1.56, "birefringence_at_long_wavelengths": 0.01, "birefringence_at_589_nm": 0.01, "abbe_number": 63, "onset_of_direct_absorption_at_1_per_μm_eV": 6.96, "onset_above_band_gap_eV": 0.78, "onset_of_direct_absorption_at_10_per_μm_eV": 7.43, "direct_absorption_at_589_nm_per_μm": 0, "efficiency_of_an_ideal_solar_cell_0.5_μm_thick_by_direct_absorption_percent": 0.0}, "measured": ["Measured: size of the birefringence 0.0058 (monoclinic Tutton's salt, single crystal, at 589 nm)."], "ground_state": {"method": "r²SCAN", "program": "dft", "energy_above_hull_meV_per_atom": 0, "magnetic_order": "none"}, "notes_on_the_results": {"notes": ["Every transition is moved up by 1.28 eV, which makes the least direct gap 6.20 eV, as in HSE06. That is also its band gap, to within 0.02 eV.", "The transition across r²SCAN's least direct gap, at Γ, is forbidden or nearly so: its Kane energy 2|p|²/m is under 0.01 eV. The first transition at that point whose mean Kane energy is 1 eV or more lies 1.02 eV higher.", "Direct absorption that is under 1 per μm, but can still matter in a thick piece, begins at the least direct gap of 6.20 eV.", "Some polarisation reaches 1 per μm at 6.88 eV, and at 7.20 eV all of them do, a spread of 0.32 eV. The first polarisation lies at 51° from c and the last at 12° from a, 68° apart.", "Up to 13 eV, the mean ε₂, smoothed by 0.1 eV, has peaks of 2.3 at 8.4 eV, 1.9 at 10.1 eV and 2.1 at 12.2 eV."]}, "run_times": {"this_property": ["HSE06 single point with band energies (62 atoms, 6 k-points, bands at 7 k-points): 47 s on 16 vCPUs (AMD EPYC).", "r²SCAN single point with independent-particle optics (62 atoms, 24 k-points, 327 bands, k·p interpolation between the k-points): 70 s on 16 vCPUs (AMD EPYC).", "r²SCAN single point with independent-particle optics (62 atoms, 24 k-points, 1 k-point for the optics, 110 empty bands): 25 s on 16 vCPUs (AMD EPYC).", "Together these used 38 vCPU-minutes."]}}